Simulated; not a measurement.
{"formula": "C11H18O4", "space_group": "P-1", "property": "spin–orbit splittings at the band edges", "method": {"name": "r²SCAN with spin–orbit coupling", "program": "dft", "known_error": "In our tests on 11 semiconductors with no atom heavier than tellurium, r²SCAN's split-off energies were typically 5% under the measured ones (in Carrier and Wei, arXiv:cond-mat/0403409), while its gaps are usually too narrow, and its spin splittings have had only one test against measurement (Sakano et al., arXiv:1205.3005)."}, "notes": ["The bands, and so the gap, were made self-consistent with spin–orbit coupling, with no atom moved.", "The crystal has an inversion, which with time reversal keeps every level twofold, so no band's spins are split.", "Coordinates of k are in the reciprocal axes of the conventional cell.", "The remaining notes are on the crystal's structure and ground state.", "In a crystal of molecules, the gap in r²SCAN+rVV10 was typically 35 to 45% narrower than by G₀W₀ in our tests."], "structure": {"cell": {"a": 6.827, "b": 6.945, "c": 11.881, "alpha": 105.92, "beta": 98.03, "gamma": 97.56}, "sites": [["C", "2i", 0.0442, 0.231, 0.397], ["C", "2i", 0.0726, 0.6081, 0.2147], ["C", "2i", 0.1553, 0.9052, 0.6249], ["C", "2i", 0.173, 0.6342, 0.114], ["C", "2i", 0.2213, 0.5985, 0.3219], ["C", "2i", 0.2353, 0.2833, 0.0766], ["C", "2i", 0.2816, 0.3893, 0.3041], ["C", "2i", 0.2933, 0.1452, 0.9689], ["C", "2i", 0.369, 0.2964, 0.194], ["C", "2i", 0.4, 0.7736, 0.3593], ["C", "2i", 0.4135, 0.605, 0.7972], ["H", "2i", -0.001, 0.7389, 0.2418], ["H", "2i", 0.0432, 0.5284, 0.8165], ["H", "2i", 0.0783, 0.2317, 0.0791], ["H", "2i", 0.1387, 0.0314, 0.5881], ["H", "2i", 0.137, 0.616, 0.3949], ["H", "2i", 0.1823, 0.1325, 0.8906], ["H", "2i", 0.2211, 0.9634, 0.7191], ["H", "2i", 0.2564, 0.818, 0.5775], ["H", "2i", 0.2923, -0.0054, 0.9799], ["H", "2i", 0.328, 0.569, 0.7069], ["H", "2i", 0.3664, 0.1373, 0.192], ["H", "2i", 0.3481, 0.9188, 0.3875], ["H", "2i", 0.3406, 0.708, 0.8578], ["H", "2i", 0.3857, 0.3931, 0.3838], ["H", "2i", 0.4034, 0.4651, 0.8226], ["H", "2i", 0.4423, 0.2054, 0.9567], ["H", "2i", 0.4803, 0.7784, 0.2867], ["H", "2i", 0.5082, 0.7617, 0.433], ["O", "2i", 0.0979, 0.247, 0.2953], ["O", "2i", 0.1455, 0.3164, 0.4952], ["O", "2i", 0.1908, 0.7908, 0.0866], ["O", "2i", 0.2509, 0.4804, 0.0527]], "relaxed_in": "r²SCAN+rVV10", "starting_structure": "a measured one from the Crystallography Open Database"}, "values": {"r²SCAN_gap_without_the_coupling_eV": 5.26, "r²SCAN_gap_with_the_coupling_eV": 5.26, "valence_top_at": "zone-boundary point k = (0, 0.5, 0)", "conduction_bottom_at": "zone-boundary point k = (0, 0.5, 0)", "valence_spin_splitting_meV": 0, "valence_spin_splitting_coefficient_α_eV_Å": 0, "conduction_spin_splitting_meV": 0, "conduction_spin_splitting_coefficient_α_eV_Å": 0}, "ground_state": {"method": "r²SCAN+rVV10", "program": "dft", "energy_above_hull_meV_per_atom": 125, "magnetic_order": "none"}, "notes_on_the_results": {"notes": ["Without the coupling, neither edge is a threefold level that lies clear of the other bands, so no split-off energy is given.", "The remaining notes are on the crystal's structure and ground state.", "Its volume ends 6% smaller than in the measured structure from which it began. The calculation leaves out thermal and zero-point expansion."]}, "run_times": {"this_property": ["r²SCAN single point, 2 runs (66 atoms): 16 s (24 k-points) and 37 s (84 k-points) on 16 vCPUs (Intel Xeon).", "r²SCAN single point with band energies, 2 runs (66 atoms, 24 k-points): 21 s (bands at 47 k-points) and 40 s (bands at 81 k-points) on 16 vCPUs (Intel Xeon).", "r²SCAN+SOC single point with band energies (66 atoms, 24 k-points, with a search for the band edges over many further k-points): 28 s on 16 vCPUs (Intel Xeon).", "Together these used 38 vCPU-minutes."]}}